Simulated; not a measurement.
{"formula": "Y2Ga3Sn", "space_group": "Pmm2", "property": "electric field gradients and quadrupole couplings", "method": {"name": "r²SCAN", "program": "dft", "known_error": "In our tests on 74 crystals, 83 quadrupole couplings of various elements lay typically 10% from the measured ones, and within 25% four times in five, though small ones can be far off."}, "notes": ["The gradients are for atoms at rest. Vzz is the tensor's principal value of largest size. A coupling is the size of eQVzz/h, for the isotope's tabulated quadrupole moment Q (Stone, IAEA, INDC(NDS)-0833, 2021). A site's number counts its element's sites in the structure's order.", "Spin–orbit coupling is left out, which can move the gradients at and beside Sn. In our tests it moved some heavy elements' by next to nothing, and Bi's in Bi₂Se₃ by over half."], "caution": "Some of these results are doubtful; see the notes after them.", "structure": {"cell": {"a": 4.15, "b": 4.286, "c": 7.471}, "sites": [["Y", "1a", 0, 0, 0], ["Y", "1b", 0, 0.5, 0.5195], ["Ga", "1c", 0.5, 0, 0.3633], ["Ga", "1c", 0.5, 0, 0.6833], ["Ga", "1d", 0.5, 0.5, 0.8291], ["Sn", "1d", 0.5, 0.5, 0.1745]], "relaxed_in": "r²SCAN", "starting_structure": "a guess, made by putting other elements into a structure that a learned potential had relaxed, and scaling its cell"}, "values": {"sites": {"Y1": {"Vzz_1e21_V_per_m2": 1.03, "asymmetry": 0.09}, "Y2": {"Vzz_1e21_V_per_m2": 1.16, "asymmetry": 0.85}, "Ga1": {"Vzz_1e21_V_per_m2": 2.01, "asymmetry": 0.32, "Vzz_axis": "along b", "isotope": "69Ga", "quadrupole_coupling_size_MHz": 8.33, "highest_NQR_line_MHz": 4.24}, "Ga2": {"Vzz_1e21_V_per_m2": -0.91, "asymmetry": 0.47, "Vzz_axis": "along a", "isotope": "69Ga", "quadrupole_coupling_size_MHz": 3.75, "highest_NQR_line_MHz": 1.94}, "Ga3": {"Vzz_1e21_V_per_m2": 3.41, "asymmetry": 0.04, "Vzz_axis": "along c (towards a neighbouring Sn)", "isotope": "69Ga", "quadrupole_coupling_size_MHz": 14.1, "highest_NQR_line_MHz": 7.05}, "Sn": {"Vzz_1e21_V_per_m2": -6.59, "asymmetry": 0.2}}}, "ground_state": {"method": "r²SCAN", "program": "dft", "energy_above_hull_meV_per_atom": 69, "magnetic_order": "none"}, "notes_on_the_results": {"notes": ["By Löwdin's projections, Ga1's p orbital along the axis of Vzz holds 0.75 electrons, and the two across it 0.85 each on average; Ga2's p orbital along the axis of Vzz holds 0.90 electrons, and the two across it 0.78 each on average; Ga3's p orbital along the axis of Vzz holds 0.74 electrons, and the two across it 0.85 each on average. These counts move charge from anions to cations, so they compare only between sites with like neighbours, and to about 0.03 electron. In our tests an imbalance of under 0.2 electron followed the gradient poorly.", "At Y1, Y2 and Sn, a coarser mesh of k-points may change the gradient by up to a quarter, or by 0.04 × 10²¹ V/m² where it is small.", "Where the asymmetry is near 1, Vzz's sign and axis say little."]}, "run_times": {"this_property": ["r²SCAN single point with electric field gradients (6 atoms, 2,912 k-points): 28 s on 16 vCPUs (AMD EPYC).", "r²SCAN single point with electric field gradients (6 atoms, 1,320 k-points): 52 s on 4 vCPUs (AMD EPYC).", "r²SCAN single point (6 atoms, 720 k-points): 42 s on 4 vCPUs (AMD EPYC).", "Together these used 14 vCPU-minutes."]}}